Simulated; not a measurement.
{"formula": "Y3Co2Ni7", "space_group": "R-3m", "property": "orbital make-up of the electronic states", "method": {"name": "r²SCAN, with Löwdin's projections of the states", "program": "our DFT code", "known_error": "In our tests on 61 crystals, our DFT code and VASP agreed within 0.05 eV on a centre and 1 point on a share nine times in ten, but another choice of orbitals often changes a share by 10 to 60% of itself, and typically moves a centre by 0.1 eV, or by 0.3 for an early metal's d and 0.7 for a metal's p."}, "notes": ["Our DFT code projects the states on free atoms' orbitals, made orthogonal by Löwdin's method, and our own script averages over energy, so counts and shares are approximate.", "A shell's centre is the mean energy of the middle 80% of its filled states, over all its element's atoms, and its marks are the means around their 10% and 90% points. Its count includes its share of the bonds, so a formally empty shell has one too.", "Energies are from the Fermi level, and states are counted down to −12 eV, or −17 for Y 4d. A shell may have gaps between its marks, so its centre is a mean and needn't be a level. Weight in a distant band can pull a mark far out, and the centre too.", "Densities of states are of both spins, and are converged to about 5%, except beside narrow peaks and in dips. Those at the Fermi level are averaged over about 0.1 eV, so beside a steep edge they take in its tail.", "The rest of the states lies in shells that aren't named, such as most elements' outer s, or in no orbital, as between the atoms. Most metals' empty p shells aren't projected on, so their neighbours' counts and shares take in part of that weight.", "The d shell of Y is wide enough to take in part of the neighbours' states, so its weight in the filled states and at the Fermi level can be too high.", "The remaining notes are on the crystal's structure and ground state.", "r²SCAN puts the magnetic metals Cr, Fe and Co too low in energy beside many of their compounds, so one that has been made can seem unstable, most of all where that element is among its competing phases.", "r²SCAN can give a metal moments that are too large, or that the real one lacks, and can choose the wrong order."], "structure": {"cell": {"a": 4.946, "c": 24.238}, "sites": [["Y", "3a", 0, 0, 0], ["Y", "6c", 0, 0, 0.1385], ["Co", "6c", 0, 0, 0.3311], ["Ni", "3b", 0, 0, 0.5], ["Ni", "18h", 0.1674, 0.8326, 0.2523]], "relaxed_in": "r²SCAN", "starting_structure": "a calculated one from the Alexandria database"}, "values": {"filled_shells": {"Y 4d": {"electrons_per_atom": 2.3, "centre_eV": -2.68, "lower_mark_eV": -4.9, "upper_mark_eV": -0.7}, "Co 3d": {"electrons_per_atom": 7.8, "centre_eV": -2.62, "lower_mark_eV": -4.3, "upper_mark_eV": -0.7}, "Ni 3d": {"electrons_per_atom": 8.8, "centre_eV": -2.09, "lower_mark_eV": -3.5, "upper_mark_eV": -0.8}}, "states_at_the_fermi_level_per_eV_per_atom": 0.72, "mean_states_per_eV_per_atom_in_ranges_from_the_fermi_level": {"−1.5 to 0 eV": 1.44, "−0.3 to 0 eV": 0.75, "0 to 0.3 eV": 0.9, "0 to 1.5 eV": 0.77}, "shares_at_the_fermi_level_percent": {"Ni 3d": 41, "Co 3d": 32, "Y 4d": 14, "the rest": 13}, "states_at_the_fermi_level_per_eV_per_atom_of_its_element": {"Y 4d": 0.4, "Co 3d": 1.37, "Ni 3d": 0.51}}, "ground_state": {"method": "r²SCAN", "program": "our DFT code", "energy_above_hull_meV_per_atom": 31, "magnetic_order": "ferromagnetic"}, "notes_on_the_results": {"notes": ["Within 1.5 eV of the Fermi level the density of states, per eV and atom and averaged over about 0.1 eV, is highest (2.37) at −1.40 eV. Within 1.5 eV of the Fermi level it is lowest (0.62) at +0.80 eV."]}, "run_times": {"this_property": ["Our DFT code, r²SCAN single point with density of states (12 atoms, 9×9×9 k-mesh, 16×16×16 k-mesh for the density of states, spin-polarised): 2.7 min on 16 vCPUs (Intel Xeon)."]}}